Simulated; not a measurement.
{"material": "amorphous Si₅₁H₄₉ at 1.983 g/cm³", "family": "covalent amorphous films", "design": {"base": "Si", "second": "H", "second_percent": 49, "third": null, "third_percent": 0, "fourth": null, "fourth_percent": 0, "packing": 98}, "nominal_atomic_percent": {"H": 49.0, "Si": 51.0}, "method": "One cell of this glass, which learned potentials quenched from the melt and DFT then relaxed. One cell's values scatter about the glass's. Springs hindered gas molecules from forming while it was hot, and where there is Si they also hinder any O from bonding to C or H. The density is an input. So fast a quench leaves far more dangling bonds than a real film has, and the composition may really crystallise or unmix. VASP then calculated the cells in r²SCAN+rVV10 at one k-point, without spin. A learned potential proposes how the ions follow a strain or a field, and directions in which it slides are pinned. That can leave one cell's modulus a fifth too high. The moduli are Voigt's averages, an upper bound. Neighbours are counted within 0.4 Å of the sum of their covalent radii but not across four-membered rings, and their means are over the atoms other than hydrogen. The mean bond length averages each kind of bond's median, and leaves out bonds to hydrogen. The formation energy is from the elements' crystals and molecules, with no correction. The electrons' responses are plain r²SCAN's. The spectrum is of independent electrons on a finer mesh, with the empty bands raised by HSE06's shift. The index is at 633 nm, from ε∞ in a finite field, with that spectrum's dispersion.", "check_against_measurements": {"summary": "Against measurements on deposited films, at their measured densities, this method's mean error, and its root-mean-square error in a change, were: Young's modulus 15% high and 31% (9 cases, and 4 with no value); index 31% high and 76% (10 cases, and 7 with no value); dielectric constant κ 4% low and 23% (13 cases, and 1 with no value). Over amorphous materials of all sorts, they were 1% high and 2% for 50 bond lengths, and 1% high and 13% for 53 coordination numbers. The index did no better than predicting no change. No formation energy or thermal conductivity was compared.", "properties": {"Young's modulus": {"bar": "missed, with an error in a change of 31%, against a bar of 22% and 143% for predicting no change", "least_change_taken_as_resolved": "37%"}, "dielectric constant κ": {"bar": "missed, with an error in a change of 23%, against a bar of 15% and 40% for predicting no change", "least_change_taken_as_resolved": "27%"}, "mean bond length": {"bar": "missed, with an error in a change of 2.7% among films, against a bar of 2% and 22% for predicting no change", "least_change_taken_as_resolved": "4%"}, "mean coordination number": {"bar": "missed, with an error in a change of 13% (15% among films), against a bar of 10% and 69% for predicting no change", "least_change_taken_as_resolved": "17%"}}, "failed": {"refractive index": "an error in a change of 76%, against a bar of 3.5% and 18% for predicting no change"}}, "atoms_in_the_cell": {"H": 74, "Si": 77}, "density_g_per_cm3": 1.983, "youngs_modulus_gpa": 65.78, "mean_coordination": 4.0, "mean_bond_length_angstrom": 2.32, "formation_energy_ev_per_atom": 0.168, "pressure_gpa": 5.078, "static_dielectric_constant": 9.312, "refractive_index": 3.07, "bulk_modulus_gpa": 53.089, "shear_modulus_gpa": 25.427, "electronic_dielectric_constant": 7.824, "hse06_gap_between_levels_at_gamma_ev": 2.133, "failures": [], "structure_from_the_learned_potential": {"cubic_cell_side_angstrom": 12.327, "positions_angstrom": {"H": [[2.776, 0.509, 11.037], [5.215, 3.459, 12.304], [7.608, 1.679, 7.771], [11.531, 7.519, 4.432], [0.808, 10.586, 5.902], [4.097, 11.502, 7.2], [5.854, 7.997, 8.758], [8.382, 4.766, 0.155], [6.189, 6.771, 6.741], [4.935, 9.212, 6.921], [3.059, 3.147, 3.747], [8.376, 1.175, 4.492], [1.61, 5.8, 9.535], [10.354, 6.217, 7.998], [7.569, 4.29, 5.126], [5.473, 5.635, 8.667], [2.706, 10.937, 0.094], [1.223, 6.165, 4.428], [2.413, 2.026, 2.278], [2.469, 2.313, 6.036], [7.758, 6.499, 8.049], [10.061, 2.061, 5.332], [9.378, 6.97, 5.97], [4.821, 1.922, 4.081], [7.67, 8.694, 6.731], [0.322, 6.662, 7.822], [2.979, 7.275, 11.227], [2.478, 2.508, 8.535], [4.427, 0.658, 9.236], [6.421, 12.132, 11.183], [5.821, 4.109, 10.348], [6.442, 6.844, 1.047], [1.098, 3.828, 4.811], [7.065, 3.921, 8.209], [4.046, 6.992, 2.14], [10.202, 9.743, 6.375], [4.899, 4.644, 3.315], [1.712, 7.548, 2.439], [2.957, 0.008, 4.74], [4.233, 2.933, 7.143], [10.511, 11.436, 7.497], [6.797, 12.147, 8.887], [8.4, 10.597, 7.981], [9.314, 0.649, 8.482], [12.208, 4.983, 3.233], [11.792, 6.847, 9.5], [11.177, 4.092, 4.872], [11.22, 1.121, 6.711], [0.116, 5.292, 11.19], [4.197, 1.063, 5.774], [1.141, 8.253, 5.764], [4.154, 5.424, 0.912], [5.055, 7.952, 12.025], [9.569, 2.538, 7.459], [5.183, 10.772, 4.133], [6.393, 6.141, 4.729], [0.553, 9.153, 3.989], [3.859, 3.236, 1.866], [6.525, 5.473, 12.09], [0.573, 2.28, 2.952], [9.458, 4.665, 6.535], [2.735, 9.147, 9.883], [3.686, 4.541, 8.744], [4.846, 6.285, 10.628], [6.274, 2.957, 5.984], [11.589, 6.062, 5.964], [0.387, 1.567, 5.174], [8.853, 0.515, 6.511], [1.812, 4.199, 2.125], [1.964, 5.284, 11.361], [1.655, 0.41, 7.066], [6.284, 4.631, 1.663], [5.776, 0.842, 7.484], [3.114, 9.545, 5.847]], "Si": [[8.324, 4.14, 3.864], [1.293, 5.575, 8.113], [1.814, 7.983, 11.807], [8.686, 0.321, 1.517], [2.203, 8.723, 6.69], [2.671, 6.184, 4.741], [10.138, 7.206, 12.173], [11.316, 3.546, 0.703], [9.631, 5.182, 0.825], [0.399, 9.089, 10.279], [7.203, 2.588, 8.856], [3.328, 3.305, 9.457], [5.421, 9.346, 8.31], [11.305, 8.351, 1.448], [0.106, 11.097, 11.419], [9.644, 4.642, 9.751], [7.514, 0.354, 3.607], [8.774, 2.695, 10.608], [7.981, 6.237, 9.489], [0.854, 7.037, 1.328], [0.097, 3.532, 7.715], [12.223, 1.742, 9.263], [3.042, 6.579, 6.97], [1.232, 12.246, 8.407], [10.609, 11.355, 4.333], [6.164, 7.483, 4.137], [6.332, 11.192, 4.99], [10.432, 9.28, 9.657], [7.192, 10.728, 8.822], [5.509, 10.423, 1.608], [10.249, 0.058, 6.398], [0.806, 9.908, 8.122], [3.995, 3.982, 0.621], [8.715, 8.081, 10.623], [5.235, 9.417, 11.853], [4.801, 0.324, 1.337], [1.075, 2.724, 5.785], [7.302, 9.853, 10.955], [10.295, 3.059, 4.276], [0.496, 4.843, 1.886], [1.232, 0.581, 12.218], [5.035, 0.083, 6.481], [8.676, 10.802, 0.171], [10.896, 12.262, 2.23], [0.387, 2.548, 11.418], [3.956, 9.982, 9.999], [5.92, 1.069, 11.8], [3.584, 9.791, 2.766], [10.131, 3.897, 7.611], [3.144, 12.117, 9.709], [2.535, 0.642, 1.782], [9.051, 6.043, 2.87], [3.941, 7.641, 3.48], [0.451, 10.558, 4.446], [7.824, 2.145, 0.335], [10.048, 0.99, 9.711], [9.104, 9.598, 3.965], [10.251, 11.309, 10.823], [2.292, 3.847, 11.415], [5.041, 3.741, 6.207], [5.746, 1.655, 2.959], [11.49, 2.13, 2.52], [6.128, 5.546, 10.677], [10.421, 7.773, 3.484], [11.3, 6.013, 10.617], [2.354, 11.572, 3.622], [7.815, 9.615, 1.98], [5.19, 2.044, 9.845], [7.308, 7.368, 2.125], [6.984, 3.407, 2.118], [12.229, 10.47, 1.273], [11.04, 9.098, 7.413], [10.657, 6.912, 6.731], [5.196, 5.811, 7.238], [3.859, 4.255, 4.29], [2.187, 9.803, 0.923], [7.325, 9.125, 5.353]]}}, "structure_relaxed_by_dft": {"cubic_cell_side_angstrom": 12.327, "positions_angstrom": {"H": [[3.495, 1.171, 10.269], [5.247, 3.318, 0.001], [7.732, 1.863, 7.746], [11.523, 7.456, 4.44], [0.819, 10.67, 5.943], [4.341, 11.679, 7.373], [5.594, 8.212, 8.914], [8.407, 4.697, 0.176], [6.057, 6.931, 6.741], [4.76, 9.409, 7.025], [3.087, 3.162, 3.764], [8.331, 1.138, 4.507], [1.594, 5.663, 9.537], [10.362, 6.229, 8.066], [7.613, 4.217, 5.151], [5.412, 5.789, 8.706], [2.672, 10.882, 0.227], [1.174, 6.121, 4.41], [2.444, 1.991, 2.223], [2.498, 2.26, 6.025], [7.743, 6.491, 8.012], [10.062, 1.946, 5.267], [9.365, 7.018, 6.059], [4.764, 1.899, 4.008], [7.524, 8.672, 6.763], [0.271, 6.616, 7.851], [2.925, 7.331, 11.208], [2.508, 2.544, 8.47], [5.006, 0.66, 8.913], [6.586, 12.154, 11.165], [5.701, 4.189, 10.308], [6.415, 6.807, 1.022], [1.082, 3.675, 4.698], [7.126, 4.082, 8.238], [3.988, 6.976, 2.119], [10.231, 9.72, 6.353], [4.897, 4.717, 3.28], [1.631, 7.508, 2.465], [2.975, 0.026, 4.723], [4.205, 2.999, 7.082], [10.389, 11.41, 7.572], [7.108, 12.212, 8.829], [8.37, 10.338, 7.987], [9.269, 0.704, 8.475], [12.169, 4.912, 3.221], [11.882, 6.924, 9.578], [11.193, 3.975, 4.858], [11.197, 1.08, 6.749], [0.129, 5.299, 11.265], [4.274, 1.078, 5.763], [1.036, 8.241, 5.838], [4.253, 5.377, 0.785], [4.911, 7.946, 12.012], [9.613, 2.531, 7.419], [5.103, 10.759, 4.082], [6.382, 6.069, 4.75], [0.535, 9.181, 4.037], [3.814, 3.27, 1.878], [6.641, 5.399, 12.083], [0.566, 2.128, 2.934], [9.455, 4.702, 6.53], [2.715, 9.32, 9.992], [3.719, 4.575, 8.727], [4.951, 6.414, 10.702], [6.316, 3.056, 6.025], [11.572, 6.092, 5.984], [0.416, 1.404, 5.2], [8.775, 0.528, 6.519], [1.827, 4.129, 2.151], [2.056, 5.262, 11.313], [1.96, 0.425, 7.254], [6.27, 4.629, 1.683], [6.224, 0.936, 7.122], [3.049, 9.526, 5.834]], "Si": [[8.329, 4.071, 3.866], [1.255, 5.532, 8.108], [1.738, 7.975, 11.821], [8.626, 0.286, 1.524], [2.145, 8.726, 6.709], [2.617, 6.173, 4.745], [10.085, 7.181, 12.164], [11.37, 3.466, 0.661], [9.676, 5.12, 0.803], [0.333, 9.168, 10.347], [7.262, 2.729, 8.846], [3.439, 3.278, 9.375], [5.263, 9.586, 8.407], [11.243, 8.272, 1.474], [12.251, 11.096, 11.561], [9.712, 4.675, 9.729], [7.472, 0.32, 3.613], [8.807, 2.751, 10.62], [7.982, 6.205, 9.449], [0.816, 6.968, 1.332], [0.1, 3.505, 7.624], [12.184, 1.75, 9.213], [2.974, 6.582, 6.981], [1.251, 12.271, 8.478], [10.548, 11.315, 4.418], [6.15, 7.398, 4.124], [6.276, 11.118, 4.929], [10.376, 9.288, 9.662], [7.212, 10.738, 8.82], [5.477, 10.38, 1.613], [10.178, 0.047, 6.472], [0.79, 9.952, 8.172], [4.028, 3.92, 0.588], [8.668, 8.057, 10.593], [5.164, 9.398, 11.87], [4.832, 0.295, 1.252], [1.094, 2.616, 5.729], [7.225, 9.805, 10.947], [10.301, 2.966, 4.228], [0.511, 4.772, 1.898], [1.319, 0.498, 12.085], [5.191, 0.146, 6.447], [8.566, 10.782, 0.171], [10.814, 12.17, 2.295], [0.463, 2.514, 11.362], [3.862, 10.259, 10.157], [5.978, 1.081, 11.715], [3.553, 9.759, 2.802], [10.148, 3.896, 7.569], [2.689, 12.26, 10.303], [2.558, 0.603, 1.716], [9.049, 5.968, 2.855], [3.913, 7.598, 3.479], [0.435, 10.59, 4.493], [7.841, 2.156, 0.339], [10.012, 1.007, 9.714], [9.075, 9.531, 4.007], [10.126, 11.311, 10.827], [2.37, 3.814, 11.338], [5.067, 3.826, 6.209], [5.723, 1.627, 2.919], [11.488, 2.027, 2.467], [6.153, 5.548, 10.698], [10.39, 7.701, 3.518], [11.349, 6.046, 10.64], [2.342, 11.584, 3.615], [7.789, 9.561, 1.999], [5.274, 1.912, 9.656], [7.294, 7.304, 2.102], [6.967, 3.391, 2.111], [12.14, 10.389, 1.372], [11.046, 9.125, 7.445], [10.664, 6.929, 6.799], [5.146, 5.899, 7.266], [3.885, 4.291, 4.275], [2.097, 9.745, 1.01], [7.263, 9.058, 5.354]]}}, "run_times": ["melt and quenches on learned NEPs in LAMMPS, and an anneal on PET-MAD-S 1.6, 6 runs (151 atoms): 6,267 to 8,680 s each on 4 vCPUs (AMD EPYC, Intel Xeon).", "r²SCAN+rVV10 relaxation in VASP, 6 runs (151 atoms): 478 to 954 s each on 16 vCPUs (AMD EPYC).", "r²SCAN response to a field in VASP, 4 runs (151 atoms): 418 to 770 s each on 16 vCPUs (AMD EPYC, Intel Xeon).", "r²SCAN+rVV10 force constants in VASP, 4 runs (151 atoms): 453 to 715 s each on 16 vCPUs (AMD EPYC, Intel Xeon).", "r²SCAN+rVV10 elastic constants in VASP, 6 runs (151 atoms): 557 to 1,004 s each on 16 vCPUs (AMD EPYC).", "HSE06 levels in VASP, 4 runs (151 atoms): 67 to 82 s each on 16 vCPUs (AMD EPYC).", "r²SCAN optical spectrum in VASP, 4 runs (151 atoms): 163 to 344 s each on 16 vCPUs (AMD EPYC)."]}